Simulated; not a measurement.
{"formula": "Ba3SrPt3", "space_group": "R-3", "property": "orbital make-up of the electronic states", "method": {"name": "r²SCAN, with Löwdin's projections of the states", "program": "our DFT code", "known_error": "In our tests on 61 crystals, our DFT code and VASP agreed within 0.05 eV on a centre and 1 point on a share nine times in ten, but another choice of orbitals often changes a share by 10 to 60% of itself, and typically moves a centre by 0.1 eV, or by 0.3 for an early metal's d and 0.7 for a metal's p."}, "notes": ["Our DFT code projects the states on free atoms' orbitals, made orthogonal by Löwdin's method, and our own script averages over energy, so counts and shares are approximate.", "A shell's centre is the mean energy of the middle 80% of its filled states, over all its element's atoms, and its marks are the means around their 10% and 90% points. Its count includes its share of the bonds, so a formally empty shell has one too.", "Energies are from the Fermi level, and states are counted down to −12 eV, or −17 for Ba 5p. A shell may have gaps between its marks, so its centre is a mean and needn't be a level. Weight in a distant band can pull a mark far out, and the centre too.", "Densities of states are of both spins, and are converged to about 5%, except beside narrow peaks and in dips. Those at the Fermi level are averaged over about 0.1 eV, so beside a steep edge they take in its tail.", "The rest of the states lies in shells that aren't named, such as most elements' outer s, or in no orbital, as between the atoms. Most metals' empty p shells aren't projected on, so their neighbours' counts and shares take in part of that weight.", "The empty d shells of Ba and Sr are projected on for the shares, and not for the counts.", "The d shells of Ba and Sr are wide enough to take in part of the neighbours' states, so their weight at the Fermi level can be too high.", "These states are calculated without spin–orbit coupling, which would split Ba 5p and Pt 5d."], "caution": "The crystal's structure or ground state is in some doubt; see the notes after the results.", "structure": {"cell": {"a": 9.497, "c": 18.313}, "sites": [["Ba", "18f", 0.0204, 0.2823, 0.0988], ["Sr", "6c", 0, 0, 0.3274], ["Pt", "18f", 0.0052, 0.3938, 0.939]], "relaxed_in": "r²SCAN", "starting_structure": "a calculated one from the Alexandria database"}, "values": {"filled_shells": {"Ba 5p": {"electrons_per_atom": 6.0, "centre_eV": -13.86, "lower_mark_eV": -14.1, "upper_mark_eV": -13.6}, "Pt 5d": {"electrons_per_atom": 9.5, "centre_eV": -2.6, "lower_mark_eV": -3.2, "upper_mark_eV": -2.0}}, "states_at_the_fermi_level_per_eV_per_atom": 0.45, "mean_states_per_eV_per_atom_in_ranges_from_the_fermi_level": {"−1.5 to 0 eV": 0.27, "−0.3 to 0 eV": 0.44, "0 to 0.3 eV": 0.48, "0 to 1.5 eV": 0.71}, "shares_at_the_fermi_level_percent": {"Ba 5d": 47, "Sr 4d": 11, "Pt 5d": 8, "the rest": 34}, "states_at_the_fermi_level_per_eV_per_atom_of_its_element": {"Ba 5d": 0.49, "Sr 4d": 0.34, "Pt 5d": 0.085}}, "ground_state": {"method": "r²SCAN", "program": "our DFT code", "energy_above_hull_meV_per_atom": 43, "magnetic_order": "ferromagnetic", "kind_of_order_is_decided_in_this_method": false}, "notes_on_the_results": {"notes": ["Within 1.5 eV of the Fermi level the density of states, per eV and atom and averaged over about 0.1 eV, is highest (1.34) at the lower end of that range. Unaveraged, it is under 0.002, as in a gap or a very light band, from about −1.38 to −0.83 eV.", "The remaining notes are on the crystal's structure and ground state.", "The magnetic order is undecided, since no order with opposed spins was tried. DFT often gives a metal weak moments that the real one lacks, so this one's may not be real."]}, "run_times": {"this_property": ["Our DFT code, r²SCAN single point with density of states, 2 runs (14 atoms, 5×5×5 k-mesh, 9×9×9 k-mesh for the density of states, spin-polarised): 88 s to 1.8 min each on 16 vCPUs (AMD EPYC).", "Of these, the runs added for the analysis of the shells (methods run: r²SCAN) used 23 vCPU-minutes.", "Of these, the runs added for the analysis of the Fermi level (methods run: r²SCAN) used 29 vCPU-minutes.", "A calculation may also rest on runs that weren't added for it."]}}